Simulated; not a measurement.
{"material": "amorphous W₇₅Al₁₈Ta₇", "nominal_atomic_percent": {"Al": 18.0, "Ta": 7.0, "W": 75.0}, "how_its_cells_were_made": "The learned potential PET-MAD-S 1.6 cooled 6 melts of about 100 atoms (starting temperature 3100 to 3600 K) at 38 to 120 K/ps, with its pressure corrected to DFT's, to 45% of their starting temperature, and then to 300 K in a few ps. VASP, in r²SCAN at one k-point, without spin, then relaxed each glass's atoms and volume at 0 K. So fast a quench leaves more disorder than a real glass has, and the composition may really crystallise or unmix.", "cell": "Number 6 of 6. One cell's values scatter about the glass's.", "atoms_in_the_cell": {"Al": 19, "Ta": 7, "W": 77}, "structure": {"method": "A learned potential's quench, relaxed in r²SCAN by VASP.", "cubic_cell_side_angstrom": 11.866, "positions_angstrom": {"Al": [[9.74, 1.62, 3.23], [3.12, 7.93, 1.42], [10.52, 8.5, 1.37], [8.48, 8.14, 2.94], [0.97, 4.49, 9.39], [7.9, 5.43, 3.47], [4.56, 1.54, 0.73], [11.86, 0.51, 1.99], [1.85, 7.97, 3.77], [8.13, 4.62, 6.04], [6.9, 7.25, 4.91], [0.86, 6.9, 1.63], [4.25, 0.02, 10.51], [6.97, 9.28, 8.1], [6.24, 11.21, 6.34], [4.73, 6.88, 11.41], [9.8, 3.49, 11.04], [3.81, 11.07, 5.53], [11.72, 7.12, 9.19]], "Ta": [[9.65, 2.1, 6.19], [5.34, 4.79, 4.59], [7.38, 6.62, 7.63], [4.56, 7.61, 8.83], [8.04, 9.88, 0.68], [10.2, 4.14, 4.34], [0.38, 1.85, 11.3]], "W": [[11.79, 8.6, 6.65], [3.71, 9.8, 3.22], [7.09, 1.69, 7.16], [11.04, 8.75, 3.89], [7.47, 2.8, 4.29], [11.08, 10.85, 11.77], [6.66, 10.04, 3.47], [11.24, 3.24, 1.6], [5.13, 10.93, 1.21], [6.79, 0.37, 11.44], [1.79, 10.98, 7.32], [2.94, 2.36, 10.48], [3.37, 5.27, 2.32], [2.74, 8.49, 6.17], [1.97, 8.77, 8.8], [1.83, 4.62, 0.15], [2.57, 0.36, 3.14], [4.08, 1.06, 7.89], [2.15, 6.73, 10.53], [9.45, 6.89, 5.27], [5.29, 8.81, 6.03], [8.21, 3.92, 8.64], [7.11, 3.12, 11.69], [2.25, 11.62, 0.53], [5.22, 0.63, 3.37], [4.28, 10.23, 8.28], [10.74, 0.63, 9.43], [8.48, 9.41, 5.52], [11.71, 0.63, 6.84], [0.74, 8.81, 11.33], [3.06, 3.11, 4.05], [8.63, 3.63, 1.82], [10.51, 11.35, 4.92], [2.05, 2.48, 1.58], [7.39, 7.7, 10.34], [0.68, 3.79, 6.16], [1.65, 11.46, 9.86], [9.52, 1.07, 0.38], [0.16, 6.41, 5.12], [1.41, 1.95, 8.43], [5.87, 9.72, 10.64], [11.1, 5.69, 0.04], [1.22, 10.59, 4.77], [4.54, 7.43, 3.76], [6.42, 11.73, 8.91], [0.32, 1.94, 4.23], [9.34, 5.93, 9.79], [8.64, 10.55, 9.99], [5.07, 2.06, 5.49], [3.24, 3.81, 6.94], [7.42, 0.86, 2.02], [2.29, 1.37, 5.85], [3.75, 4.95, 9.39], [2.66, 5.68, 4.97], [5.79, 3.97, 7.43], [5.81, 8.38, 1.46], [4.5, 4.09, 0.06], [6.02, 5.71, 1.57], [9.03, 11.29, 7.45], [8.44, 6.54, 0.66], [10.8, 3.11, 8.45], [0.97, 9.79, 2.09], [7.97, 0.22, 4.7], [5.64, 3.19, 2.45], [6.36, 5.26, 10.06], [4.72, 6.31, 6.61], [1.85, 6.33, 7.55], [9.45, 10.77, 2.68], [0.94, 4.61, 3.22], [9.45, 8.36, 8.1], [3.38, 9.37, 11.13], [10.37, 6.14, 2.65], [8.41, 1.55, 9.59], [10.54, 5.6, 7.36], [5.56, 2.42, 9.73], [11.38, 9.96, 8.93], [9.99, 8.33, 10.77]]}}, "density": {"method": "The volume that VASP's r²SCAN gave after the learned potential's quench.", "known_error": "Against 31 measured amorphous metals it was 3% high on average, and its root-mean-square error in a change was 9%.", "g_per_cm3": 15.8}, "resistivity": {"method": "Calculated by the Kubo–Greenwood formula, in r²SCAN without spin, by our plane-wave PAW DFT code, at 500 eV on a shifted 3×3×3 mesh. The formula's delta function is broadened to a half-width of 0.1 eV at 1/e of its height. The conductivity is averaged over the axes. The structure is VASP's relaxed one, with no thermal motion, so the temperature enters only by the Fermi function. Spin–orbit coupling, localisation beyond the cell, and a real sample's impurities, voids and surfaces are left out.", "known_error": "It narrowly missed our bar on 93 measured amorphous metals with under 40% of Mn, Fe and Co. It was about 10% low on average, and the root-mean-square error of the logarithm was 26% (32% among films), against 53% for one constant. By a split made afterwards, the 71 that are based on transition metals give 21% against 28%, with 83% of clearly different pairs in the right order, where our bar is 85%. All ten that measure over 300 µΩ cm came out at 0.4 to 0.7 of that. Only one of the 93 held nitrogen, and none was a boride or phosphide of an early transition metal.", "at_300_k_microohm_cm": 166.0, "at_other_broadenings_microohm_cm": {"0.05 eV": 182.0, "0.2 eV": 163.0, "0.4 eV": 153.0}, "notes_on_the_results": {"cautions": ["Among the checked alloys that were calculated at 100 to 200 µΩ cm, one constant did as well as this method (22%), so a small difference from another such alloy may not be real."]}}, "density_of_states": {"method": "Our sums over the same levels, in r²SCAN without spin, by our plane-wave PAW DFT code, each broadened by exp(−x²/s²) with s = 0.15 eV, and counting both spins.", "known_error": "It wasn't checked against measurements. A measured Sommerfeld coefficient is larger than the bare one, by the electrons' coupling to vibrations and spins.", "at_the_fermi_level_per_ev_and_atom": 0.57}, "run_times": ["r²SCAN ground state and Kubo–Greenwood sums in our DFT code (103 atoms): 282 s on 16 vCPUs (AMD EPYC)."]}